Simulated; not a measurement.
{"formula": "La6AgTe5", "space_group": "C2/m", "property": "Bader charges", "method": {"name": "r²SCAN+rVV10, with Bader's analysis of the density", "program": "our DFT code", "known_error": "In our tests on over 100 crystals, our DFT code's and VASP's mean charges of an element differed by 0.01 e in the median, and by about 0.3 e at most, in perchlorates, where our DFT code's match a calculation with all the electrons."}, "notes": ["A Bader charge is not an oxidation state: in a salt it's usually smaller, and in an alloy it also counts how the atoms share the space.", "Our own script averages the atoms' charges, and gives any maximum of the density on a bond between two like atoms of a non-metal or metalloid to those atoms.", "Electrons between the atoms, as in an electride, count as an atom's unless the density has a maximum there.", "The values leave out spin–orbit coupling."], "values": {"mean_charges_e": {"Ag": -1.71, "La": 1.49, "Te": -1.45}, "mean_basin_volumes_Å3": {"Ag": 39.1, "La": 24.9, "Te": 42.2}}, "structure": {"cell": {"a": 7.897, "b": 13.636, "c": 7.879, "beta": 109.54}, "sites": [["Ag", "2a", 0, 0, 0], ["La", "4i", 0.2434, 0, 0.7504], ["La", "8j", 0.2436, 0.1639, 0.2437], ["Te", "2d", 0, 0.5, 0.5], ["Te", "4g", 0, 0.3351, 0], ["Te", "4h", 0, 0.1719, 0.5]], "relaxed_in": "r²SCAN+rVV10", "starting_structure": "a calculated one from the Alexandria database"}, "ground_state": {"method": "r²SCAN+rVV10", "program": "our DFT code", "energy_above_hull_meV_per_atom": 13, "magnetic_order": "none"}, "run_times": {"this_property": ["Our DFT code, r²SCAN+rVV10 single point with Bader charges (12 atoms, 252 k-points): 28 s on 16 vCPUs (AMD EPYC)."]}}